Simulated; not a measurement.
{"formula": "EuTiN2", "space_group": "Pmmn", "property": "magnetic ground state among collinear orders", "method": {"name": "r²SCAN", "program": "dft", "known_error": "On compounds whose moments are Eu's in our tests, it told rightly whether a magnet has a net moment or is an antiferromagnet in 40 of 65, gave a net moment to 25 of the 51 antiferromagnets, and gave moments to all 6 that have no magnetic order. Its competing phases and elements may have used any of our builds. Put on one zero, their energies agreed within 0.13 meV per atom in nine of ten, but about one magnetic run in fifty ended in another state."}, "notes": ["The moments are spins alone, and a site's is that within a sphere whose radius is about 0.4 of its atom's shortest bond.", "A label such as N1 counts that element's sites, in the structure's order.", "The polarisation is averaged over about 0.1 eV.", "r²SCAN can make the volume of a compound of divalent Eu 5% too small.", "r²SCAN can choose the wrong magnetic order in a metal."], "caution": "Some of these results are doubtful; see the notes after them.", "values": {"magnetic_order": "ferromagnetic", "kind_of_order_is_decided_in_this_method": true, "net_moment_μB_per_formula_unit": 6.94, "magnetisation_T": 1.46, "site_moments_μB": {"Eu": 6.58, "Ti": 0.07, "N1": -0.11}, "spin_polarisation_at_fermi_level_percent": 81, "list_of_orders": [{"order": "parallel spins", "energy_meV_per_magnetic_atom": 0}, {"order": "spins opposed in none of the Eu–Eu pairs at 3.61 Å, none at 3.64 Å, none at 5.41 Å and all at 5.85 Å", "energy_meV_per_magnetic_atom": 6.4}, {"order": "spins opposed in 1/4 of the Eu–Eu pairs at 3.61 Å, none at 3.64 Å, half at 5.41 Å and 3/4 at 5.85 Å", "energy_meV_per_magnetic_atom": 16.8}, {"order": "spins opposed in half of the Eu–Eu pairs at 3.61 Å, none at 3.64 Å, all at 5.41 Å and half at 5.85 Å", "energy_meV_per_magnetic_atom": 28}]}, "structure": {"origin_choice": 2, "cell": {"a": 3.645, "b": 3.997, "c": 7.586}, "sites": [["Eu", "2a", 0.25, 0.25, 0.158], ["Ti", "2a", 0.25, 0.25, 0.5868], ["N", "2a", 0.25, 0.25, 0.833], ["N", "2b", 0.25, 0.75, 0.533]], "relaxed_in": "r²SCAN", "starting_structure": "a calculated one, made by putting other elements into a structure from the Materials Project or the Crystallography Open Database and relaxing it with the learned potential PET-OMat"}, "ground_state": {"method": "r²SCAN", "program": "dft", "energy_above_hull_meV_per_atom": 0}, "notes_on_the_results": {"notes": ["By their coarse meshes of k-points, the list's energies can be several meV off.", "The pairs that N bridges at over 140° are Eu–N–Eu at 5.41 Å (177°).", "This is the lowest state found from eight collinear starts. The list's distances and energies, per Eu, are from rougher runs with fewer k-points, on the structure relaxed from parallel spins. With the full k-points, and relaxed only where that promised a gain, the best other state lies 6.4 meV per Eu higher. The list leaves out further states, from +32 up.", "r²SCAN puts europium's filled 4f states too high, which often closes a gap, and then makes its magnetic order and spin polarisation unreliable. In that functional the crystal's electrons nearly fill whole bands, so the real one may well be a semiconductor."]}}